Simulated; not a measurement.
{"formula": "Fr2MnCl5", "space_group": "I4mm", "property": "band gap", "method": {"name": "HSE06, without phonons or spin–orbit coupling, but for the values that name the coupling", "program": "dft", "known_error": "In our tests on 44 magnetic insulators of 3d metals, HSE06 missed the measured gap, mostly an edge of absorption, by 0.7 eV on average, and was usually too wide."}, "notes": ["The least direct gap is taken within one spin.", "HSE06's band edges were sought on its k-mesh, at points where the ground state's bands lie at or near their edges, and where its own levels pointed to a narrower gap. So a place that symmetry doesn't fix is usually taken from those bands, and is only rough.", "That is with the moments along c, and is only an estimate, since a magnet's band edges may be other states in the two methods.", "Coordinates of k are in the reciprocal axes of the conventional cell.", "The remaining notes are on the crystal's structure and ground state.", "Nearly all the compounds of Fr from which the hull is built are copies of like elements' compounds, so a missing competing phase is likelier than usual.", "r²SCAN+U+rVV10 can choose the wrong magnetic order, or give one to a crystal that really has none."], "structure": {"cell": {"a": 7.339, "c": 10.154}, "sites": [["Fr", "4b", 0, 0.5, 0], ["Mn", "2a", 0, 0, 0.2179], ["Cl", "2a", 0, 0, 0.9833], ["Cl", "8c", 0.2192, 0.2192, 0.2539]], "relaxed_in": "r²SCAN+U+rVV10 (U = 1.7 eV on Mn)", "starting_structure": "a guess, made by putting other elements into another crystal's structure, with its cell estimated from like compounds, by learned potentials and a fit to DFT's volumes"}, "values": {"band_gap_eV": 2.03, "gap_type": "indirect", "valence_top_at": "Γ", "conduction_bottom_at": "zone-boundary point k = (0.5, 0.5, 0.5)", "least_direct_gap_eV": 2.32, "least_direct_gap_at": "near k = (0.33, 0.33, 0)", "band_gap_with_spin_orbit_eV": 2.02, "sizes_of_the_largest_moments_within_atomic_spheres_μB": {"Mn": 3.69}}, "ground_state": {"method": "r²SCAN+U+rVV10", "program": "dft", "energy_above_hull_meV_per_atom": 23, "band_gap_eV": 0.95, "band_gap_with_spin_orbit_eV": 0.94, "magnetic_order": "ferromagnetic"}, "notes_on_the_results": {"notes": ["Both edges belong to the majority spin.", "The gap with spin–orbit coupling is HSE06's, less the 0.01 eV that the coupling takes from the gap in r²SCAN+U+rVV10 on this structure."]}, "run_times": {"this_property": ["HSE06 single point with band energies (8 atoms, 3×3×3 k-mesh, bands at 5 k-points, spin-polarised): 32 s on 16 vCPUs (Intel Xeon)."]}}